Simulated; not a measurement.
{"subject": "Diffusion of one Ni adatom at a B step (with a triangular microfacet) of fcc Co(111)", "series": ["Adatoms at a B step (with a triangular microfacet) of fcc Co(111), in which the adatom changes", "Ni adatoms at a B step (with a triangular microfacet) of metals' close-packed faces, in which the substrate's metal changes"], "substrate": "The cell has Co₉₆ and one adatom, in 10.06 × 11.80 Å at 90°, and is 24.5 Å high. It was cut from the fcc crystal (a = 3.557 Å in RPBE), with close-packed rows along x, and its lowest 48 atoms are held. The slab is the vicinal (3 3 2) face, whose straight steps have no kinks and lie only five or six rows apart. In RPBE the slab's moments of over 0.3 μB are all parallel. The clean slab was relaxed in each semilocal method, also from one random shake, which found nothing lower by over 0.02 eV. No other reconstruction was tried, whatever the real face does.", "method": {"RPBE": "Plane-wave PAW in the DFT code, with a cutoff of 420 eV (the middle of a smooth one), 3 × 3 k-points centred on Γ, Gaussian smearing of 0.15 eV extrapolated to zero, and a dipole correction. Spin is collinear, with a free moment. Each site and saddle is converged to 0.03 eV/Å on DFT's own forces, and each saddle's DFT curvature along its path is negative or nearly zero, unless a doubt says otherwise. Forces had an SCF tolerance of 1e-6 eV an atom, which is looser than the default. Each energy had the default, and the program's search for lower electronic states. In a magnetic slab that search keeps the order of the slab's moments.", "r²SCAN+rVV10": "Converged in the same way at its own lattice constant (-1.5%), with a cutoff of 510 eV. Its points began at RPBE's, and it had no search of its own for other sites or paths.", "search": "The learned potential PET-OMat-S v1.0.0, corrected to this case's 29 RPBE points, proposed the structures. From 17 unlike places it found 6 sites and traced 6 paths between sites, and 3 exchanges with one surface atom, of which DFT followed the lowest if it came within about 0.6 eV of the hops. Every energy here is DFT's, but which sites a saddle joins, and the stability of each point in other directions, rest on that corrected potential.", "left_out": "The energies have no zero-point or thermal part, and no spin–orbit coupling. The cell is neutral, and the surface has no defects but those named."}, "known_errors": ["Against 5 measured barriers along steps, r²SCAN+rVV10's median error is 35% (0.27 eV), and against 10 measured Ehrlich–Schwoebel barriers it is 0.15 eV (120% of their mean size), with 0.68 eV the worst. PBEsol's are 39% and 136%, and RPBE's 30% and 98%. Always guessing the median measured value would err by 18% and 0.05 eV (44%), so both miss our marks. It was noticed afterwards that one measured descent probably counts from a trap at the step's brink. Counted so, r²SCAN+rVV10's median error falls to 0.10 eV (85%), which still misses. Real steps have kinks, at which descent can be easier. On flat faces, mostly of metals, r²SCAN+rVV10's barriers have a median error of 26% against 87 measurements, which misses our mark of 20%.", "Against 26 measured adsorption energies of metal atoms, nearly all on metals, r²SCAN+rVV10's median error is 26% (0.53 eV; always guessing the measured median gives 15%), and it binds too strongly in 21. That misses our mark of 10%.", "A harder search from other starts, begun on another potential, was made for 7 random cases of this sort (1 slower one had not ended, and may do worse). It changed none of 27 barriers by over 0.03 eV, and 1 more had a value in only one of the searches. Rearranged structures are only met by chance, and it met one over 0.1 eV below the usual search's lowest in none of those cases.", "In 4 random cases at steps, one more layer with a finer k-mesh and more vacuum changed barriers by a mean of 0.02 eV (4% of their mean size) and at most 0.05 eV, and adsorption energies by a mean of 0.01 eV (1% or less of their mean size) and at most 0.01 eV. It changed one case's Ehrlich–Schwoebel barriers by more, from +0.09 to -0.06 eV by a hop, and from -0.07 to -0.16 by exchange. Wider terraces weren't tried. "], "meanings": "An adsorption energy is from the clean slab and the free atom, and is negative where the atom binds. The terrace's hop runs along the step, between the first and second rows behind the edge's own. A barrier for descending counts from the lowest site at the brink, or from the terrace's if the brink has none. An Ehrlich–Schwoebel barrier is the descent's saddle less that of the terrace's hop. In an exchange the adatom takes the place of an atom of the edge, and pushes it out to the step's foot. Exchange on the terrace and along the foot isn't covered, though on some (100) faces it is the terrace's easier move.", "energies_eV": {"barrier for hopping on the terrace": {"RPBE": 0.125, "r²SCAN+rVV10": 0.047}, "barrier for hopping along the step's foot": {"RPBE": 0.207, "r²SCAN+rVV10": 0.195}, "barrier for descending by a hop": {"RPBE": 0.593, "r²SCAN+rVV10": 0.661}, "Ehrlich–Schwoebel barrier, by a hop": {"RPBE": 0.465, "r²SCAN+rVV10": 0.647}, "barrier for descending by exchange": {"RPBE": 0.217, "r²SCAN+rVV10": 0.108}, "Ehrlich–Schwoebel barrier, by exchange": {"RPBE": 0.09, "r²SCAN+rVV10": 0.094}, "energy at the step's foot, from the terrace": {"RPBE": -0.478, "r²SCAN+rVV10": -0.659}, "adsorption energy at the step's foot": {"RPBE": -3.81, "r²SCAN+rVV10": -4.522}}, "rates_per_second": {"about": "At 25, 100, 250 and 400 °C, for crossing one copy of that saddle from the site that its barrier counts from, by transition-state theory with no tunnelling or recrossing. Every method takes RPBE's prefactors, which treat the adatom alone, on a held slab, as a quantum harmonic oscillator. The prefactors haven't been checked against measurements, and an error of 0.1 eV in a barrier changes a rate 49-fold at 25 °C and 5.6-fold at 400 °C.", "hopping on the terrace": {"prefactor": "2.6e12, 2.6e12, 2.6e12, 2.6e12 (from vibrations of 3.0, 3.1 and 6.4 THz at the site, and 3.6 and 6.4 THz across the saddle)", "RPBE": "2.0e10, 5.4e10, 1.6e11, 3.0e11", "r²SCAN+rVV10": "4.2e11, 6.1e11, 9.2e11, 1.2e12"}, "hopping along the step's foot": {"prefactor": "1.7e12, 1.7e12, 1.7e12, 1.7e12 (from vibrations of 2.5, 3.8 and 5.6 THz at the site, and 5.5 and 5.6 THz across the saddle)", "RPBE": "5.3e8, 2.7e9, 1.7e10, 4.8e10", "r²SCAN+rVV10": "8.5e8, 3.9e9, 2.2e10, 5.9e10"}, "descending by a hop": {"prefactor": "2.4e12, 2.4e12, 2.4e12, 2.4e12 (from vibrations of 2.9, 3.1 and 6.4 THz at the site, and 3.8 and 6.4 THz across the saddle)", "RPBE": "2.2e2, 2.3e4, 4.6e6, 8.5e7", "r²SCAN+rVV10": "1.6e1, 2.8e3, 1.0e6, 2.6e7"}, "descending by exchange": {"prefactor": "2.6e12, 2.6e12, 2.6e12, 2.6e12 (assumed to be that for hopping on the terrace, so these rates may be tenfold off or more)", "note": "The barrier is under 3 kT from 250 °C in r²SCAN+rVV10. The motion is then no longer by separate hops, and the rate is only a scale.", "RPBE": "5.6e8, 3.1e9, 2.1e10, 6.2e10", "r²SCAN+rVV10": "3.9e10, 9.1e10, 2.4e11, 4.1e11"}}, "sites_and_saddles_in_RPBE": {"terrace site": {"nearest_neighbours_A": "3 Co at 2.31", "distance_beyond_the_edge's_row_A": -3.57, "height_over_the_edge's_row_A": 1.84, "most_displaced_atom_of_the_slab": "Co, by 0.07 Å", "adatom's_Bader_charge_e": -0.04, "adatom's_Hirshfeld_moment_muB_along_the_top_layer's": 0.96, "change_in_the_work_function_eV": -0.28, "atoms_around_the_adatom_A": "Ni 0.00 0.00 0.00; Co -1.31 -0.41 -1.86; Co 1.31 -0.41 -1.86; Co 0.00 1.79 -1.46; Co 0.00 -2.51 -2.23; Co -2.52 1.74 -1.49; Co 2.52 1.74 -1.49; Co 0.00 0.69 -3.69"}, "saddle on the terrace": {"energy_over_the_terrace_site_eV": 0.125, "nearest_neighbours_A": "2 Co at 2.27, 1 Co at 2.60", "distance_beyond_the_edge's_row_A": -3.11, "height_over_the_edge's_row_A": 1.85, "most_displaced_atom_of_the_slab": "Co, by 0.11 Å", "adatom's_Bader_charge_e": -0.04, "adatom's_Hirshfeld_moment_muB_along_the_top_layer's": 0.96, "change_in_the_work_function_eV": -0.28, "adatom's_rough_share_of_the_motion_along_the_path": 0.95, "atoms_around_the_adatom_A": "Ni 0.00 0.00 0.00; Co -0.81 1.38 -1.61; Co 0.55 -0.90 -2.01; Co 1.72 1.25 -1.50; Co -1.98 -0.82 -1.91; Co 0.50 3.40 -1.29; Co 3.03 -0.84 -1.98; Co -0.75 -2.98 -2.35; Co -3.29 1.30 -1.60; Co -0.76 0.24 -3.81; Co -2.03 3.42 -1.29; Co 1.77 -2.98 -2.37"}, "site at the brink": {"energy_over_the_terrace_site_eV": -0.002, "nearest_neighbours_A": "1 Co at 2.31, 2 Co at 2.32", "distance_beyond_the_edge's_row_A": -1.34, "height_over_the_edge's_row_A": 1.82, "most_displaced_atom_of_the_slab": "Co, by 0.06 Å", "adatom's_Bader_charge_e": -0.07, "adatom's_Hirshfeld_moment_muB_along_the_top_layer's": 0.94, "change_in_the_work_function_eV": -0.24, "atoms_around_the_adatom_A": "Ni 0.00 0.00 0.00; Co 0.00 1.69 -1.58; Co 1.31 -0.48 -1.85; Co -1.30 -0.48 -1.85; Co -2.51 1.63 -1.54; Co 2.52 1.63 -1.54; Co 0.00 -2.59 -2.23; Co 0.00 0.63 -3.71"}, "saddle of the descent by a hop": {"energy_over_the_terrace_site_eV": 0.591, "nearest_neighbours_A": "2 Co at 2.24", "distance_beyond_the_edge's_row_A": 1.07, "height_over_the_edge's_row_A": 1.49, "most_displaced_atom_of_the_slab": "Co, by 0.07 Å", "adatom's_Bader_charge_e": -0.06, "adatom's_Hirshfeld_moment_muB_along_the_top_layer's": 0.99, "change_in_the_work_function_eV": -0.15, "adatom's_rough_share_of_the_motion_along_the_path": 0.96, "atoms_around_the_adatom_A": "Ni 0.00 0.00 0.00; Co -1.32 -0.79 -1.63; Co 1.32 -0.79 -1.63; Co 0.00 0.37 -3.37; Co 0.00 -2.86 -1.96; Co -1.26 2.51 -3.07; Co 1.26 2.51 -3.07; Co -3.77 -0.79 -1.65; Co 3.78 -0.79 -1.65"}, "saddle of the descent by exchange": {"energy_over_the_terrace_site_eV": 0.215, "nearest_neighbours_A": "1 Co at 2.28, 1 Co at 2.35, 1 Co at 2.36", "distance_beyond_the_edge's_row_A": -0.74, "height_over_the_edge's_row_A": 1.49, "most_displaced_atom_of_the_slab": "Co, by 0.85 Å", "adatom's_Bader_charge_e": -0.12, "adatom's_Hirshfeld_moment_muB_along_the_top_layer's": 0.91, "change_in_the_work_function_eV": -0.15, "adatom's_rough_share_of_the_motion_along_the_path": 0.27, "atoms_around_the_adatom_A": "Ni 0.00 0.00 0.00; Co 0.00 1.84 -1.35; Co 1.26 -1.14 -1.63; Co -1.27 -1.14 -1.62; Co 2.41 0.95 -1.30; Co -2.42 0.96 -1.30; Co 0.00 0.04 -3.41; Co 0.00 -3.25 -2.04; Co 1.32 2.17 -3.19; Co -1.33 2.17 -3.19"}, "site at the step's foot": {"energy_over_the_terrace_site_eV": -0.478, "nearest_neighbours_A": "1 Co at 2.38, 1 Co at 2.44, 1 Co at 2.45, 1 Co at 2.46, 1 Co at 2.47", "distance_beyond_the_edge's_row_A": 2.18, "height_over_the_edge's_row_A": -0.02, "most_displaced_atom_of_the_slab": "Co, by 0.07 Å", "adatom's_Bader_charge_e": -0.09, "adatom's_Hirshfeld_moment_muB_along_the_top_layer's": 0.85, "change_in_the_work_function_eV": -0.06, "atoms_around_the_adatom_A": "Ni 0.00 0.00 0.00; Co -0.03 -0.99 -2.16; Co 1.24 1.16 -1.75; Co 1.24 -2.09 -0.34; Co -1.30 1.16 -1.75; Co -1.30 -2.08 -0.34; Co 2.49 -0.97 -2.10; Co -2.56 -0.97 -2.10; Co -0.03 3.29 -1.40"}, "saddle along the step's foot": {"energy_over_the_terrace_site_eV": -0.27, "nearest_neighbours_A": "2 Co at 2.27, 1 Co at 2.54, 1 Co at 2.55", "distance_beyond_the_edge's_row_A": 2.12, "height_over_the_edge's_row_A": -0.04, "most_displaced_atom_of_the_slab": "Co, by 0.16 Å", "adatom's_Bader_charge_e": -0.02, "adatom's_Hirshfeld_moment_muB_along_the_top_layer's": 0.89, "change_in_the_work_function_eV": -0.07, "adatom's_rough_share_of_the_motion_along_the_path": 0.91, "atoms_around_the_adatom_A": "Ni 0.00 0.00 0.00; Co 0.00 1.30 -1.85; Co 0.00 -2.25 -0.31; Co -1.25 -0.91 -2.02; Co 1.25 -0.91 -2.02; Co -2.49 -2.07 -0.29; Co 2.49 -2.07 -0.29; Co -2.50 1.21 -1.73; Co 2.50 1.21 -1.73; Co -1.26 3.36 -1.40; Co 1.26 3.36 -1.40; Co 0.00 -3.11 -2.50; Co 0.00 0.12 -4.00"}}, "clean_surface": {"work_function_eV": {"RPBE": 4.58, "r²SCAN+rVV10": 4.95}, "largest_Hirshfeld_moment_of_an_atom_muB": {"RPBE": 1.91, "r²SCAN+rVV10": 1.96}}, "free_atom": {"moment_muB": {"RPBE": 2.0, "r²SCAN+rVV10": 2.0}}, "run_times": ["r²SCAN+rVV10 relaxation of a bulk metal in the DFT code (1 atoms): 13 s on 8 vCPUs (AMD EPYC).", "r²SCAN+rVV10 relaxation of a clean slab (96 atoms): 3,658 s on 16 vCPUs (Intel Xeon).", "RPBE relaxation of a bulk metal in the DFT code (1 atoms): 6 s on 8 vCPUs (AMD EPYC).", "RPBE relaxation of a clean slab, 2 runs (96 atoms): 119 to 541 s each on 16 vCPUs (Intel Xeon).", "search for sites and paths on the learned potential PET-OMat-S v1.0.0 (97 atoms): 270 s on 8 vCPUs (AMD EPYC).", "RPBE single points that steer the search in the DFT code, 7 runs (97 atoms): 12 to 20 s each on one H100.", "search for sites and paths on the learned potential PET-OMat-S v1.0.0, corrected to the DFT points so far, 3 runs (97 atoms): 121 to 223 s each on 8 vCPUs (Intel Xeon).", "RPBE points that settle a minimum, and its search for lower states, in the DFT code, 4 runs (97 atoms): 31 to 47 s each on one H100.", "RPBE points that settle a saddle, and its search for lower states, in the DFT code, 4 runs (97 atoms): 37 to 47 s each on one H100.", "RPBE single point of a clean slab, with the search for lower states, in the DFT code (96 atoms): 394 s on 16 vCPUs (AMD EPYC).", "RPBE states of a free atom in the DFT code (1 atoms): 18 s on 8 vCPUs (AMD EPYC).", "RPBE single points for the adatom's vibrations in the DFT code, 6 runs (97 atoms): 35 to 49 s each on one H100.", "r²SCAN+rVV10 single point of a clean slab, with the search for lower states, in the DFT code (96 atoms): 2,078 s on 16 vCPUs (Intel Xeon).", "r²SCAN+rVV10 states of a free atom in the DFT code (1 atoms): 150 s on 8 vCPUs (AMD EPYC).", "r²SCAN+rVV10 points that settle a minimum, and its search for lower states, in the DFT code, 3 runs (97 atoms): 123 to 157 s each on one H100.", "r²SCAN+rVV10 points that settle a saddle, and its search for lower states, in the DFT code, 4 runs (97 atoms): 122 to 240 s each on one H100."]}